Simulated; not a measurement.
{"formula": "Ca2Cu3GaGe4", "space_group": "P-4m2", "property": "orbital make-up of the electronic states", "method": {"name": "r²SCAN, with Löwdin's projections of the states", "program": "our DFT code", "known_error": "In our tests on 61 crystals, our DFT code and VASP agreed within 0.05 eV on a centre and 1 point on a share nine times in ten, but another choice of orbitals often changes a share by 10 to 60% of itself, and typically moves a centre by 0.1 eV, or by 0.3 for an early metal's d and 0.7 for a metal's p."}, "notes": ["Our DFT code projects the states on free atoms' orbitals, made orthogonal by Löwdin's method, and our own script averages over energy, so counts and shares are approximate.", "A shell's centre is the mean energy of the middle 80% of its filled states, over all its element's atoms, and its marks are the means around their 10% and 90% points. Its count includes its share of the bonds, so a formally empty shell has one too.", "Energies are from the Fermi level, and states are counted down to −12 eV, or −17 for Ga 4s, Ga 4p, Ge 4s and Ge 4p. A shell may have gaps between its marks, so its centre is a mean and needn't be a level. Weight in a distant band can pull a mark far out, and the centre too.", "Densities of states are of both spins, and are converged to about 5%, except beside narrow peaks and in dips. Those at the Fermi level are averaged over about 0.1 eV, so beside a steep edge they take in its tail.", "The rest of the states lies in shells that aren't named, such as most elements' outer s, or in no orbital, as between the atoms. Most metals' empty p shells aren't projected on, so their neighbours' counts and shares take in part of that weight.", "The empty d shell of Ca is projected on for the shares, and not for the counts.", "The d shell of Ca is wide enough to take in part of the neighbours' states, so its weight at the Fermi level can be too high."], "values": {"filled_shells": {"Cu 3d": {"electrons_per_atom": 9.7, "centre_eV": -3.51, "lower_mark_eV": -4.4, "upper_mark_eV": -2.4}, "Ga 4s": {"electrons_per_atom": 1.1, "centre_eV": -7.55, "lower_mark_eV": -11.1, "upper_mark_eV": -2.9}, "Ga 4p": {"electrons_per_atom": 2.3, "centre_eV": -4.65, "lower_mark_eV": -9.7, "upper_mark_eV": -1.3}, "Ge 4s": {"electrons_per_atom": 1.5, "centre_eV": -8.72, "lower_mark_eV": -11.3, "upper_mark_eV": -2.9}, "Ge 4p": {"electrons_per_atom": 3.4, "centre_eV": -3.25, "lower_mark_eV": -7.0, "upper_mark_eV": -0.7}}, "states_at_the_fermi_level_per_eV_per_atom": 0.22, "mean_states_per_eV_per_atom_in_ranges_from_the_fermi_level": {"−1.5 to 0 eV": 0.37, "−0.3 to 0 eV": 0.27, "0 to 0.3 eV": 0.23, "0 to 1.5 eV": 0.2}, "shares_at_the_fermi_level_percent": {"Ge 4p": 53, "Ca 3d": 15, "Cu 3d": 14, "Ge 4s": 6, "Ga 4p": 3, "Ga 4s": 1, "the rest": 8}, "states_at_the_fermi_level_per_eV_per_atom_of_its_element": {"Ca 3d": 0.17, "Cu 3d": 0.1, "Ga 4s": 0.012, "Ga 4p": 0.061, "Ge 4s": 0.036, "Ge 4p": 0.3}}, "structure": {"cell": {"a": 4.059, "c": 10.715}, "sites": [["Ca", "2g", 0, 0.5, 0.2541], ["Cu", "1a", 0, 0, 0], ["Cu", "2g", 0, 0.5, 0.6348], ["Ga", "1b", 0.5, 0.5, 0], ["Ge", "1c", 0.5, 0.5, 0.5], ["Ge", "1d", 0, 0, 0.5], ["Ge", "2g", 0, 0.5, 0.8574]], "relaxed_in": "r²SCAN", "starting_structure": "a calculated one from the Alexandria database"}, "ground_state": {"method": "r²SCAN", "program": "our DFT code", "energy_above_hull_meV_per_atom": 21, "magnetic_order": "none"}, "notes_on_the_results": {"notes": ["Within 1.5 eV of the Fermi level the density of states, per eV and atom and averaged over about 0.1 eV, is highest (0.51) at the lower end of that range. Within 1.5 eV of the Fermi level it is lowest (0.055) at +1.00 eV."]}, "run_times": {"this_property": ["Our DFT code, r²SCAN single point with density of states, 2 runs (10 atoms, 324 k-points, 1,536-point k-mesh for the density of states): 37 to 42 s each on 16 vCPUs (AMD EPYC).", "Of these, the runs added for the analysis of the shells (methods run: r²SCAN) used 9.9 vCPU-minutes.", "Of these, the runs added for the analysis of the Fermi level (methods run: r²SCAN) used 11 vCPU-minutes.", "A calculation may also rest on runs that weren't added for it."]}}